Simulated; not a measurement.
{"formula": "Fe3CoAs8", "space_group": "P2/m", "property": "electric field gradients and quadrupole couplings", "method": {"name": "r²SCAN", "program": "dft", "known_error": "In our tests on 74 crystals, none a known magnet or with a U, 83 quadrupole couplings lay typically 10% from the measured ones, but small ones can be far off, and in four salts with nearly degenerate d orbitals Fe's Mössbauer splittings were mostly 1.6 to 3 times too large."}, "notes": ["The gradients are for atoms at rest. Vzz is the tensor's principal value of largest size. A coupling is the size of eQVzz/h, for the isotope's tabulated quadrupole moment Q (Stone, IAEA, INDC(NDS)-0833, 2021). A site's number counts its element's sites in the structure's order.", "The remaining notes are on the crystal's structure and ground state.", "r²SCAN puts the magnetic metals Cr, Fe and Co too low in energy beside many of their compounds, so one that has been made can seem unstable, most of all where that element is among its competing phases.", "r²SCAN can give a metal moments that are too large, or that the real one lacks, and can choose the wrong order."], "caution": "Some of these results are doubtful; see the notes after them.", "structure": {"cell": {"a": 5.225, "b": 2.943, "c": 11.924, "beta": 90.1}, "sites": [["Fe", "1a", 0, 0, 0], ["Fe", "2n", 0.4988, 0.5, 0.749], ["Co", "1c", 0, 0, 0.5], ["As", "2m", 0.1788, 0, 0.3169], ["As", "2m", 0.1797, 0, 0.819], ["As", "2n", 0.3212, 0.5, 0.0684], ["As", "2n", 0.3211, 0.5, 0.5684]], "relaxed_in": "r²SCAN", "starting_structure": "a guess, made by putting other elements into another crystal's structure, and relaxing or resizing it with learned potentials"}, "values": {"sites": {"Fe1": {"Vzz_1e21_V_per_m2": 9.41, "asymmetry": 0.96}, "Fe2": {"Vzz_1e21_V_per_m2": -9.2, "asymmetry": 0.98}, "Co": {"Vzz_1e21_V_per_m2": 6.74, "asymmetry": 0.99, "isotope": "59Co", "quadrupole_coupling_size_MHz": 68.4, "highest_NQR_line_MHz": 13.1}, "As1": {"Vzz_1e21_V_per_m2": -15.0, "asymmetry": 0.42, "isotope": "75As", "quadrupole_coupling_size_MHz": 113, "highest_NQR_line_MHz": 58.0}, "As2": {"Vzz_1e21_V_per_m2": -18.7, "asymmetry": 0.25, "Vzz_axis": "at 15° to its shortest bond (to Fe)", "isotope": "75As", "quadrupole_coupling_size_MHz": 141, "highest_NQR_line_MHz": 71.2}, "As3": {"Vzz_1e21_V_per_m2": -17.5, "asymmetry": 0.37, "isotope": "75As", "quadrupole_coupling_size_MHz": 131, "highest_NQR_line_MHz": 67.2}, "As4": {"Vzz_1e21_V_per_m2": -18.6, "asymmetry": 0.49, "Vzz_axis": "towards a neighbouring Fe", "isotope": "75As", "quadrupole_coupling_size_MHz": 140, "highest_NQR_line_MHz": 72.9}}}, "ground_state": {"method": "r²SCAN", "program": "dft", "energy_above_hull_meV_per_atom": 6, "magnetic_order": "ferrimagnetic"}, "notes_on_the_results": {"notes": ["By Löwdin's projections, As2's p orbital along the axis of Vzz holds 1.32 electrons, and the two across it 1.06 each on average; As3's p orbital along the axis of Vzz holds 1.31 electrons, and the two across it 1.06 each on average; As4's p orbital along the axis of Vzz holds 1.31 electrons, and the two across it 1.06 each on average. These counts move charge from anions to cations, so they compare only between sites with like neighbours, and to about 0.03 electron. In our tests such counts followed large changes of a gradient, but not always those of about 10%.", "At Fe1, Fe2 and Co, a coarser mesh of k-points may change the gradient by up to a quarter, or by 0.04 × 10²¹ V/m² where it is small.", "The gradients are those of the magnetic state, whose order, uneven filling of the orbitals or slight distortion can give a site a gradient or an asymmetry that the structure's symmetry forbids. Where it makes a site's atoms differ, the largest is given. Vzz runs from −18.6 to −17.8 at As4 and from −9.20 to +9.03 at Fe2. An NQR line leaves out the hyperfine field of that order, which would split it.", "Where the asymmetry is near 1, Vzz's sign and axis say little.", "The remaining notes are on the crystal's structure and ground state.", "In its magnetic order, a distortion shifts atoms by up to 0.01 Å, which is averaged out in the structure that is given."]}, "run_times": {"this_property": ["r²SCAN single point with electric field gradients, 2 runs (24 atoms, spin-polarised): 5.1 min (252 k-points) and 58 min (528 k-points) on 16 vCPUs (AMD EPYC).", "r²SCAN single point (24 atoms, 280 k-points, spin-polarised): 7.2 min on 16 vCPUs (AMD EPYC).", "Together these used 19 vCPU-hours."]}}